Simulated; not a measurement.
{"formula": "RbCuFe2Cl8", "space_group": "C2/m", "property": "effective masses", "method": {"name": "r²SCAN+U+rVV10 without spin–orbit coupling or phonons, as the bare bands' conductivity masses, averaged over each edge's carriers at 300 K", "program": "The DFT code and BoltzTraP2 26.3.1"}, "notes": ["A carrier's mass is the harmonic mean over directions.", "The distance to the next band is the least at one k-point, among the states within 0.1 eV of the edge.", "The moments are held in their order, which a real crystal may have lost at 300 K. Another order, even of nearly the same energy, can halve or double a heavy mass.", "Values are capped at 50 mₑ. A heavier mass is only rough, and the interpolation's noise can make it far too light.", "These masses can depend strongly on the U, and with the same U two codes differed by a quarter in one of our tests. Real carriers in such a crystal may hop as small polarons, which are left out.", "The remaining notes are on the crystal's structure and ground state.", "r²SCAN binds monovalent Cu in halides too weakly against divalent Cu and the metal, by 0.3 to 0.5 eV for each Cu atom in our tests against measurement. So it makes the real CuCl, CuBr and CuI unstable, and halides with less Cu too stable.", "In our tests on five chlorides and bromides, the gap in r²SCAN with a U was up to 1.5 eV too narrow.", "r²SCAN+U+rVV10 can choose the wrong magnetic order, or give one to a crystal that really has none."], "caution": "Some of these results are doubtful; see the notes after them.", "values": {"electron_mass_mₑ": 6.4, "electron_masses_by_direction_mₑ": {"along b": 2.2, "along a": "over 50", "normal to the ab plane": "over 50"}, "electron_density_of_states_mass_mₑ": 8.0, "effective_density_of_conduction_states_at_300_K_per_cm3": 5.6e+20, "distance_to_the_next_conduction_band_of_its_spin_eV": 0.0, "hole_mass_mₑ": 25, "hole_masses_by_direction_mₑ": {"at 3° from a": 14, "along b": 39, "at 3° from the normal to the ab plane": 42}, "hole_density_of_states_mass_mₑ": 10, "effective_density_of_valence_states_at_300_K_per_cm3": 8.1e+20, "distance_to_the_next_valence_band_of_its_spin_eV": 0.06}, "structure": {"cell": {"a": 9.957, "b": 7.09, "c": 9.118, "beta": 100.15}, "sites": [["Rb", "2a", 0, 0, 0], ["Cu", "2c", 0, 0, 0.5], ["Fe", "4i", 0.3951, 0, 0.7091], ["Cl", "4i", 0.2383, 0, 0.5035], ["Cl", "4i", 0.3195, 0, 0.9229], ["Cl", "8j", 0.0288, 0.2487, 0.7021]], "relaxed_in": "r²SCAN+U+rVV10 (U = 2.5 eV on Fe)", "starting_structure": "a calculated one from the Alexandria database"}, "ground_state": {"method": "r²SCAN+U+rVV10", "program": "dft", "energy_above_hull_meV_per_atom": 62, "magnetic_order": "antiferromagnetic"}, "notes_on_the_results": {"notes": ["Electrons: 2.18 mₑ along b, 92 along a and 460 normal to the ab plane, with a harmonic mean of 6.36. Their density-of-states mass, with all bands and valleys, is 7.97 mₑ. At the edge's own wavevector, the next band of its spin lies 0.11 eV higher. Among the states within 0.1 eV of the edge, that vertical distance falls to zero.", "The gap of these bands, 0.85 eV, is well under HSE06's, 1.80, but HSE06 can overstate the gaps of such compounds, so either may be the nearer.", "The magnetic cell is twice as large as the crystal's primitive cell. That folds the bands, so the next band can be the same one, brought from another wavevector."], "on_the_method": {"known_error": "We have no test on magnets or on bands as narrow as its electrons' and holes', whose masses depend strongly on the functional and the U, and whose real carriers often hop as small polarons."}}, "run_times": {"this_property": ["r²SCAN+U+rVV10 single point with band energies, 4 runs (24 atoms, 60 k-points, spin-polarised): from 37 s (bands at 32 k-points) to 3.5 min (bands at 320 k-points) on 16 vCPUs (Intel Xeon), summing to 9.0 min.", "BoltzTraP2, band interpolation and Boltzmann transport (24 atoms, 24 bands, 166 irreducible k-points): 3 s on 4 vCPUs (AMD EPYC).", "Together these used 2.4 vCPU-hours."]}}